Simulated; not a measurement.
{"formula": "Ti4PdAu", "space_group": "P4/mmm", "property": "plasma frequency and Fermi velocity", "method": {"name": "r²SCAN", "program": "The DFT code and BoltzTraP2 26.3.1", "known_error": "In our tests on 28 metals, its plasma frequencies missed the measured ones by 13% in the median and were mostly too high, most of all in the magnets Fe and FeSn, at 1.7 and 2.6 times the measured."}, "notes": ["BoltzTraP2 interpolated the bands from 207 irreducible k-points. The sums over the Fermi surface are at 300 K, without spin–orbit coupling. The plasma frequency is Drude's, unscreened. All electrons are taken to have one mean free path λ, which isn't calculated. Correlations that make electrons heavier are left out."], "structure": {"cell": {"a": 3.071, "c": 10.48}, "sites": [["Ti", "2g", 0, 0, 0.3263], ["Ti", "2h", 0.5, 0.5, 0.1581], ["Pd", "1a", 0, 0, 0], ["Au", "1d", 0.5, 0.5, 0.5]], "relaxed_in": "r²SCAN", "starting_structure": "a calculated one from the Open Quantum Materials Database"}, "values": {"plasma_frequency_eV": 3.75, "rms_fermi_velocity_1e5_m_per_s": 3.8, "resistivity_times_mean_free_path_1e-16_ohm_m2": 14.2, "lowest_plasma_frequency_eV": 2.9, "highest_plasma_frequency_eV": 4.11, "resistivity_times_mean_free_path_along_best_axis_1e-16_ohm_m2": 12.3, "resistivity_times_mean_free_path_along_worst_axis_1e-16_ohm_m2": 20.6}, "ground_state": {"method": "r²SCAN", "program": "dft", "energy_above_hull_meV_per_atom": 38, "magnetic_order": "none"}, "notes_on_the_results": {"notes": ["The plasma frequency is 4.11 eV in the ab plane and 2.90 along c, with a root mean square of 3.75. On their own k-mesh, these sums have 0.61 states per eV and atom at the Fermi level.", "The resistivity times λ is 12.3 × 10⁻¹⁶ Ω m² in the ab plane and 20.6 along c, with a harmonic mean of 14.2."]}, "run_times": {"this_property": ["r²SCAN single point with band energies, 3 runs (6 atoms, 486 k-points): from 11 s (bands at 84 k-points) to 22 s (bands at 320 k-points) on 4 vCPUs (AMD EPYC), summing to 50 s.", "BoltzTraP2, band interpolation and Boltzmann transport, 2 runs (6 atoms, 6 bands): 5 s (84 irreducible k-points) and 5 s (207 irreducible k-points) on 4 vCPUs (AMD EPYC).", "Together these used 4.0 vCPU-minutes."]}}